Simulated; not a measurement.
{"formula": "Ca4PtAu", "space_group": "P4/mmm", "property": "Bader charges", "method": {"name": "r²SCAN, with Bader's analysis of the density", "program": "our DFT code", "known_error": "In our tests on over 100 crystals, our DFT code's and VASP's mean charges of an element differed by 0.01 e in the median, and by about 0.3 e at most, in perchlorates, where our DFT code's match a calculation with all the electrons."}, "notes": ["A Bader charge is not an oxidation state: in a salt it's usually smaller, and in an alloy it also counts how the atoms share the space.", "Our own script averages the atoms' charges, and gives any maximum of the density on a bond between two like atoms of a non-metal or metalloid to those atoms.", "Electrons between the atoms, as in an electride, count as an atom's unless the density has a maximum there.", "The values leave out spin–orbit coupling."], "structure": {"cell": {"a": 4.984, "c": 7.089}, "sites": [["Ca", "4i", 0, 0.5, 0.2423], ["Pt", "1a", 0, 0, 0], ["Au", "1d", 0.5, 0.5, 0.5]], "relaxed_in": "r²SCAN", "starting_structure": "a calculated one from the Alexandria database"}, "values": {"mean_charges_e": {"Ca": 1.27, "Pt": -2.66, "Au": -2.44}, "mean_basin_volumes_Å3": {"Ca": 17.2, "Pt": 53.0, "Au": 54.4}}, "ground_state": {"method": "r²SCAN", "program": "our DFT code", "energy_above_hull_meV_per_atom": 46, "magnetic_order": "none"}, "run_times": {"this_property": ["Our DFT code, r²SCAN single point with Bader charges (6 atoms, 490 k-points): 11 s on 4 vCPUs (AMD EPYC)."]}}